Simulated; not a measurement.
{"material": "amorphous SiO₂/largely crystalline HfO₂ with an oxide layer of 50% Be and 50% Mg, at 10.9×10¹⁴ cations/cm²", "family": "thinner and thicker dipole layers between amorphous silica and largely crystalline hafnia", "design": {"dopant": "Be", "codopant": "Mg", "share": 50, "cations": 12}, "added_cations_1e14_per_cm2": {"Be": 5.44, "Mg": 5.44}, "method": "Learned potentials made this structure. NEP89 quenched the two films, and PET-MAD relaxed them, and then, with every mass set to 25 u, melted the middle of the stack at 5000 K, held it at 3200 K for 4.5 ps, cooled it to 1400 K in 9 ps and then to 100 K, and relaxed it. r²SCAN at 500 eV (PAW, Γ point, dipole correction) then relaxed it for up to 12 steps, towards 0.12 eV/Å. Atoms tagged 0 stayed where the potentials put them, and those tagged 2 moved as one body. The undoped stacks' and crystalline oxides' values were calculated beforehand in the DFT code, with the same PAW files. A threshold shift is the vacuum step of a blank, which is the same stack with a layer of HfO₂, less this stack's. The blank's layer has as many cations as this one. What HSE06 adds to the blank is taken from a blank with eight. No cell was tested for whether bonds still join the silica to the hafnia.", "check_against_measurements": "At this dose the method failed its check. With La, Al and Y, mean shifts from the blank were 0.37 V off, where predicting no shift gives 0.29, though the three came out in the measured order. From the stack with no layer, which wasn't the check's zero, they were 0.20 V off. The measured values were interpolated or scaled from other doses, and the other elements and quantities are unchecked at this one. No measured shift was compared for Be. Measured with Mg alone, in other stacks: −0.2 V (Ritzenthaler et al., ICICDT 2015) and −0.5 V (Sato et al., VLSI Symposium 2008), both at unknown doses.", "limits": "There is no silicon channel, gate metal or fixed charge, and the layer was put at the interface by hand. The potentials have no explicit long-range electrostatics. PET-MAD's energies favour large dipoles more than r²SCAN's do, so it probably exaggerates differences between layers. The slab's free faces can set its gap. The melt's height is fixed by an assumed volume for each oxide, which the added thickness mostly repeats.", "note": "This is one small glass. Its step scatters from glass to glass by 0.6 to 1.2 V, depending on the layer, so only the mean of many is a prediction. A state's shares are as the DFT code divides it among the atoms, and another division would give other shares.", "zero_of_the_shifts": "The blank only adds HfO₂ to HfO₂, which should shift nothing, yet its vacuum step lies 0.41 ± 0.05 V from that of the stack with no layer, for an unknown cause. So the zero of these shifts is unsure by about that much, and those from the blank were mostly more negative than the measured ones. This layer's mean shift is negative from the blank and positive from the stack with no layer, so the calculation doesn't show which way it moves a threshold.", "threshold_shift_of_all_cells_V": {"mean": -0.399, "standard_error": 0.084, "cells": 128, "mean_from_the_stack_with_no_layer": 0.011}, "r2SCAN": {"vacuum_step_hafnia_less_silica_eV": -2.803, "slab_gap_eV": 2.607, "highest_filled_state_shares": {"Si": 0.02, "O": 0.95, "Hf": 0.0, "Mg": 0.0, "Be": 0.03}, "lowest_empty_state_shares": {"Si": 0.0, "O": 0.38, "Hf": 0.62, "Mg": 0.0, "Be": 0.0}, "threshold_shift_V": 1.077, "largest_force_left_eV_per_angstrom": 0.075, "dopants": {"Be": {"effective_coordination_number": 3.39, "oxygen_bond_angstrom": 1.612, "share_of_its_oxygens_on_Si": 0.81, "share_of_its_oxygens_on_Hf": 0.25}, "Mg": {"effective_coordination_number": 4.44, "oxygen_bond_angstrom": 2.035, "share_of_its_oxygens_on_Si": 0.75, "share_of_its_oxygens_on_Hf": 0.35}}, "Si_O_Si_bridges": 35, "oxygens_on_one_Si": 27, "O_O_bonds": 0}, "structure_from_the_learned_potentials": {"cell_angstrom": [10.5, 10.5, 28.0], "elements": "Si Si O O O O Si Si O Si Si Si O O Si O O O O O Si Si Si O Si Si O O Si Si O Si O O O O O Si Si O O O O O O O O O O O Si O Si O O O Si O O O Si O O O O O O O O Si Si O O O O O O O O Hf Hf O Hf Hf O O Hf O O Hf Hf O O O Hf O O O O O O O Hf O O Hf Hf Hf Hf O O Hf Hf O O O Hf Hf O O O O O O Hf O O Hf Hf O O O O Hf O O Hf O O O Hf O Hf O Mg O O Be O O Be O Mg O O Be Mg Be Mg O Mg O O Be O Mg O Be", "tags": "010100010111011111010101011000001110111100011011101101011010000110011010122222112222222112211212121211111112222112212221112122121212211111221111111111111111111111111111", "positions_angstrom": [[0.085, 1.847, 6.108], [0.354, 9.445, 9.607], [5.733, 1.923, 8.77], [1.722, 2.783, 11.025], [9.48, 2.924, 5.476], [9.494, 8.159, 6.048], [8.336, 3.964, 6.103], [1.845, 1.099, 11.199], [6.788, 7.422, 5.818], [1.897, 6.952, 10.083], [6.707, 1.975, 10.081], [1.66, 2.293, 15.827], [6.843, 3.628, 5.529], [5.253, 5.94, 11.407], [4.732, 7.465, 11.004], [4.17, 3.767, 9.699], [7.375, 7.865, 10.606], [7.362, 0.356, 14.622], [8.656, 5.58, 5.999], [4.823, 0.436, 13.395], [0.212, 9.227, 6.399], [0.642, 4.022, 10.815], [4.4, 2.756, 8.375], [5.723, 8.873, 15.308], [8.275, 7.118, 6.48], [7.724, 6.591, 9.535], [1.213, 0.29, 9.919], [4.267, 8.167, 5.036], [3.259, 9.254, 5.787], [3.869, 7.798, 8.155], [1.657, 8.867, 5.675], [5.261, 3.991, 5.79], [3.459, 0.702, 11.196], [6.52, 5.599, 9.198], [10.456, 4.59, 12.175], [4.216, 2.88, 5.165], [4.93, 8.898, 11.797], [4.846, 0.057, 11.787], [8.604, 8.691, 11.375], [1.573, 5.332, 10.284], [1.594, 2.156, 5.559], [10.28, 0.24, 5.912], [2.362, 7.375, 8.583], [4.813, 7.928, 9.444], [1.063, 0.656, 12.486], [8.092, 7.309, 8.1], [8.241, 1.822, 9.477], [3.323, 5.434, 15.617], [6.507, 3.426, 10.841], [3.715, 9.208, 7.357], [6.924, 7.756, 15.718], [9.348, 9.49, 10.153], [5.203, 6.975, 5.715], [9.835, 9.74, 15.176], [8.313, 3.641, 7.684], [8.312, 9.771, 12.511], [7.639, 1.943, 14.919], [0.012, 2.103, 7.709], [0.858, 8.105, 10.416], [4.516, 6.73, 7.155], [3.172, 1.799, 5.836], [5.078, 5.465, 5.09], [3.427, 1.845, 7.447], [3.11, 7.046, 11.164], [10.14, 3.565, 9.679], [3.462, 0.288, 5.279], [4.916, 3.97, 7.402], [0.93, 3.304, 14.842], [6.131, 0.759, 11.049], [9.313, 2.744, 8.577], [4.006, 4.476, 14.4], [0.502, 9.185, 8.017], [2.351, 1.053, 14.977], [4.304, 4.219, 21.151], [1.827, 2.464, 22.909], [4.636, 5.969, 22.962], [9.886, 2.462, 22.963], [1.827, 5.966, 22.909], [7.631, 3.071, 13.747], [9.297, 5.905, 16.881], [3.193, 9.466, 21.436], [7.076, 9.467, 22.907], [5.781, 7.715, 22.537], [0.53, 4.211, 22.538], [4.304, 0.717, 21.152], [1.776, 7.716, 20.95], [0.529, 7.712, 22.537], [5.524, 5.964, 19.113], [8.145, 9.344, 19.366], [0.532, 0.712, 22.538], [8.444, 9.465, 21.435], [7.893, 8.069, 14.407], [9.086, 2.303, 15.576], [9.556, 0.713, 21.151], [4.597, 2.285, 16.912], [7.026, 7.712, 20.95], [5.559, 7.468, 17.143], [1.827, 9.464, 22.909], [0.57, 9.717, 18.452], [7.078, 5.968, 22.91], [0.434, 2.35, 19.129], [2.884, 9.439, 19.379], [6.697, 4.232, 18.809], [0.692, 1.418, 16.862], [8.552, 0.667, 17.549], [1.65, 7.952, 18.741], [1.664, 3.918, 18.836], [3.192, 5.968, 21.436], [5.779, 0.715, 22.538], [4.635, 9.465, 22.962], [7.074, 2.464, 22.907], [4.457, 9.424, 16.98], [9.574, 9.469, 17.091], [9.887, 5.963, 22.96], [1.776, 4.215, 20.952], [9.408, 7.497, 12.237], [8.443, 2.462, 21.437], [8.443, 5.963, 21.435], [4.633, 2.468, 22.964], [10.469, 7.46, 17.593], [3.019, 2.512, 19.386], [2.602, 5.902, 18.912], [9.554, 4.211, 21.152], [8.188, 2.542, 19.306], [3.193, 2.467, 21.435], [7.026, 0.714, 20.951], [8.052, 4.172, 17.282], [5.778, 4.216, 22.539], [9.471, 2.586, 17.589], [7.024, 4.217, 20.953], [8.128, 6.075, 19.113], [1.776, 0.717, 20.951], [9.554, 7.714, 21.148], [6.87, 7.67, 18.857], [8.95, 5.859, 10.264], [5.772, 2.252, 18.61], [7.089, 0.678, 18.916], [5.229, 4.338, 17.202], [4.305, 7.717, 21.149], [9.886, 9.463, 22.962], [1.851, 0.789, 18.809], [0.06, 4.469, 17.713], [4.14, 6.058, 17.454], [7.914, 8.251, 17.022], [9.447, 4.04, 13.883], [4.046, 2.88, 14.877], [2.958, 4.712, 13.193], [8.501, 7.011, 13.418], [10.129, 5.641, 15.157], [5.516, 4.886, 14.11], [5.727, 4.577, 9.958], [5.761, 9.688, 18.439], [3.425, 4.813, 11.271], [3.431, 0.639, 17.593], [4.84, 0.548, 15.734], [3.885, 1.244, 14.474], [6.688, 4.523, 12.526], [5.815, 10.381, 14.61], [6.684, 4.375, 15.588], [6.487, 2.422, 15.974], [0.687, 0.232, 14.213], [7.343, 6.168, 15.922], [2.557, 3.136, 16.994], [8.34, 9.633, 14.029], [8.25, 5.552, 13.034], [1.445, 5.141, 14.481], [2.999, 7.932, 17.212], [9.276, 5.868, 11.763]]}, "structure_after_r2SCAN": {"cell_angstrom": [10.5, 10.5, 28.0], "elements": "Si Si O O O O Si Si O Si Si Si O O Si O O O O O Si Si Si O Si Si O O Si Si O Si O O O O O Si Si O O O O O O O O O O O Si O Si O O O Si O O O Si O O O O O O O O Si Si O O O O O O O O Hf Hf O Hf Hf O O Hf O O Hf Hf O O O Hf O O O O O O O Hf O O Hf Hf Hf Hf O O Hf Hf O O O Hf Hf O O O O O O Hf O O Hf Hf O O O O Hf O O Hf O O O Hf O Hf O Mg O O Be O O Be O Mg O O Be Mg Be Mg O Mg O O Be O Mg O Be", "tags": "010100010111011111010101011000001110111100011011101101011010000110011010122222112222222112211212121211111112222112212221112122121212211111221111111111111111111111111111", "positions_angstrom": [[0.085, 1.847, 6.108], [0.353, 9.483, 9.58], [5.733, 1.923, 8.77], [1.713, 2.797, 10.968], [9.48, 2.924, 5.476], [9.494, 8.159, 6.048], [8.336, 3.964, 6.103], [1.866, 1.125, 11.067], [6.788, 7.422, 5.818], [1.876, 6.992, 10.072], [6.735, 1.943, 10.054], [1.422, 2.193, 15.639], [6.843, 3.628, 5.529], [5.255, 6.052, 11.517], [4.717, 7.503, 11.012], [4.192, 3.776, 9.687], [7.396, 7.872, 10.615], [7.16, 0.278, 14.478], [8.656, 5.58, 5.999], [4.666, 0.48, 13.266], [0.212, 9.227, 6.399], [0.65, 4.041, 10.784], [4.4, 2.756, 8.375], [5.509, 8.796, 15.109], [8.275, 7.118, 6.48], [7.726, 6.605, 9.525], [1.173, 0.365, 9.803], [4.267, 8.167, 5.036], [3.259, 9.254, 5.787], [3.869, 7.798, 8.155], [1.657, 8.867, 5.675], [5.261, 3.991, 5.79], [3.481, 0.755, 10.967], [6.501, 5.623, 9.241], [10.48, 4.6, 12.182], [4.216, 2.88, 5.165], [4.884, 8.952, 11.763], [4.802, 0.097, 11.672], [8.644, 8.684, 11.355], [1.541, 5.367, 10.26], [1.594, 2.156, 5.559], [10.28, 0.24, 5.912], [2.362, 7.375, 8.583], [4.807, 7.932, 9.448], [1.173, 0.581, 12.361], [8.092, 7.309, 8.1], [8.261, 1.786, 9.457], [3.153, 5.352, 15.485], [6.537, 3.411, 10.769], [3.715, 9.208, 7.357], [6.702, 7.67, 15.533], [9.348, 9.483, 10.119], [5.203, 6.975, 5.715], [9.634, 9.66, 15.049], [8.313, 3.641, 7.684], [8.452, 9.792, 12.491], [7.41, 1.865, 14.778], [0.012, 2.103, 7.709], [0.906, 8.192, 10.447], [4.516, 6.73, 7.155], [3.172, 1.799, 5.836], [5.078, 5.465, 5.09], [3.427, 1.845, 7.447], [3.097, 7.046, 11.144], [10.098, 3.575, 9.704], [3.462, 0.288, 5.279], [4.916, 3.97, 7.402], [0.699, 3.184, 14.628], [6.159, 0.743, 11.03], [9.313, 2.744, 8.577], [3.809, 4.412, 14.273], [0.502, 9.185, 8.017], [2.148, 0.949, 14.844], [4.061, 4.123, 20.95], [1.585, 2.368, 22.708], [4.394, 5.872, 22.762], [9.643, 2.365, 22.762], [1.585, 5.87, 22.708], [7.378, 3.042, 13.654], [9.11, 5.807, 16.68], [2.951, 9.369, 21.235], [6.834, 9.371, 22.706], [5.539, 7.618, 22.336], [0.287, 4.115, 22.337], [4.061, 0.62, 20.951], [1.533, 7.62, 20.749], [0.286, 7.616, 22.336], [5.314, 5.897, 18.93], [7.933, 9.252, 19.175], [0.289, 0.616, 22.338], [8.202, 9.368, 21.234], [7.702, 8.006, 14.248], [8.876, 2.217, 15.405], [9.313, 0.617, 20.95], [4.364, 2.186, 16.764], [6.784, 7.616, 20.749], [5.342, 7.363, 16.914], [1.585, 9.368, 22.708], [0.347, 9.619, 18.284], [6.835, 5.871, 22.709], [0.212, 2.27, 18.945], [2.65, 9.342, 19.195], [6.473, 4.136, 18.616], [0.458, 1.323, 16.687], [8.327, 0.58, 17.376], [1.428, 7.855, 18.543], [1.443, 3.833, 18.623], [2.95, 5.872, 21.235], [5.536, 0.619, 22.337], [4.393, 9.369, 22.762], [6.831, 2.368, 22.706], [4.242, 9.325, 16.782], [9.344, 9.378, 16.952], [9.644, 5.866, 22.76], [1.534, 4.119, 20.752], [9.406, 7.458, 12.235], [8.2, 2.366, 21.236], [8.201, 5.867, 21.234], [4.391, 2.372, 22.763], [10.239, 7.372, 17.411], [2.796, 2.422, 19.191], [2.384, 5.808, 18.751], [9.311, 4.115, 20.951], [7.961, 2.447, 19.12], [2.951, 2.371, 21.234], [6.783, 0.618, 20.75], [7.836, 4.085, 17.105], [5.536, 4.12, 22.338], [9.248, 2.494, 17.413], [6.781, 4.12, 20.752], [7.913, 5.986, 18.938], [1.534, 0.621, 20.75], [9.312, 7.618, 20.948], [6.644, 7.565, 18.653], [8.989, 5.887, 10.206], [5.54, 2.152, 18.461], [6.849, 0.58, 18.715], [5.01, 4.238, 17.065], [4.062, 7.621, 20.948], [9.643, 9.366, 22.761], [1.62, 0.698, 18.603], [-0.162, 4.373, 17.516], [3.914, 5.976, 17.263], [7.669, 8.198, 16.841], [9.21, 3.914, 13.771], [3.832, 2.813, 14.737], [2.83, 4.651, 13.018], [8.418, 6.94, 13.349], [9.924, 5.537, 14.966], [5.32, 4.823, 14.006], [5.787, 4.438, 9.779], [5.546, 9.572, 18.247], [3.475, 4.914, 11.18], [3.216, 0.527, 17.432], [4.637, 0.463, 15.593], [3.666, 1.202, 14.318], [6.516, 4.598, 12.417], [5.612, 10.325, 14.456], [6.479, 4.275, 15.446], [6.281, 2.314, 15.868], [0.479, 0.101, 13.972], [7.162, 6.086, 15.743], [2.307, 3.031, 16.816], [8.232, 9.575, 13.976], [8.158, 5.498, 12.888], [1.117, 4.973, 13.943], [2.776, 7.846, 17.033], [9.23, 5.872, 11.703]]}, "run_times": ["melt and quench of 2 cells with the learned potential PET-MAD, 64 runs (168 atoms): 2,767 to 6,503 s each on 4 vCPUs (AMD EPYC, Intel Xeon).", "r²SCAN relaxation, 128 runs (168 atoms): 121 to 727 s each on 16 vCPUs (AMD EPYC, Intel Xeon).", "HSE06 single point, 4 runs (168 atoms): 395 to 955 s each on 16 vCPUs (AMD EPYC, Intel Xeon)."]}